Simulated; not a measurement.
{"formula": "LaY2Mg6", "space_group": "P6/mmm", "property": "electric field gradients and quadrupole couplings", "method": {"name": "r²SCAN", "program": "dft", "known_error": "In our tests on 74 crystals, 83 quadrupole couplings of various elements lay typically 10% from the measured ones, and within 25% four times in five, though small ones can be far off."}, "notes": ["The gradients are for atoms at rest. Vzz is the tensor's principal value of largest size. A coupling is the size of eQVzz/h, for the isotope's tabulated quadrupole moment Q (Stone, IAEA, INDC(NDS)-0833, 2021)."], "caution": "Some of these results are doubtful; see the notes after them.", "values": {"sites": {"La": {"Vzz_1e21_V_per_m2": 20.4, "asymmetry": 0.0, "Vzz_axis": "along c (towards a neighbouring La)", "isotope": "139La", "quadrupole_coupling_size_MHz": 101, "highest_NQR_line_MHz": 21.7}, "Y": {"Vzz_1e21_V_per_m2": -1.79, "asymmetry": 0.0}, "Mg": {"Vzz_1e21_V_per_m2": 1.22, "asymmetry": 0.17, "isotope": "25Mg", "quadrupole_coupling_size_MHz": 5.85, "highest_NQR_line_MHz": 1.75}}}, "structure": {"cell": {"a": 9.124, "c": 3.381}, "sites": [["La", "1a", 0, 0, 0], ["Y", "2c", "1/3", "2/3", 0], ["Mg", "6k", 0.3383, 0, 0.5]], "relaxed_in": "r²SCAN", "starting_structure": "a calculated one from the Alexandria database"}, "ground_state": {"method": "r²SCAN", "program": "dft", "energy_above_hull_meV_per_atom": 41, "magnetic_order": "none"}, "notes_on_the_results": {"notes": ["At Y and Mg, a coarser mesh of k-points may change the gradient by up to a quarter, or by 0.04 × 10²¹ V/m² where it is small."]}, "run_times": {"this_property": ["r²SCAN single point with electric field gradients (9 atoms, 1,944 k-points): 12 s on 16 vCPUs (AMD EPYC).", "r²SCAN single point with electric field gradients (9 atoms, 931 k-points): 22 s on 4 vCPUs (AMD EPYC).", "Together these used 4.7 vCPU-minutes."]}}